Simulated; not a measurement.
{"formula": "Sr3Zn2In4", "space_group": "C2/m", "property": "Bader charges", "method": {"name": "r²SCAN, with Bader's analysis of the density", "program": "our DFT code", "known_error": "In our tests on over 100 crystals, our DFT code's and VASP's mean charges of an element differed by 0.01 e in the median, and by about 0.3 e at most, in perchlorates, where our DFT code's match a calculation with all the electrons."}, "notes": ["Sites are numbered by element in the order of the structure's list, and are given only where an element's atoms differ by 0.05 e or more.", "A Bader charge is not an oxidation state: in a salt it's usually smaller, and in an alloy it also counts how the atoms share the space.", "Our own script averages the atoms' charges, and gives any maximum of the density on a bond between two like atoms of a non-metal or metalloid to those atoms.", "Electrons between the atoms, as in an electride, count as an atom's unless the density has a maximum there."], "caution": "The crystal's structure or ground state is in some doubt; see the notes after the results.", "structure": {"cell": {"a": 11.775, "b": 4.848, "c": 9.413, "beta": 106.59}, "sites": [["Sr", "2a", 0, 0, 0], ["Sr", "4i", 0.362, 0, 0.318], ["Zn", "4i", 0.3389, 0, 0.6728], ["In", "4i", 0.095, 0, 0.4149], ["In", "4i", 0.276, 0, 0.9293]], "relaxed_in": "r²SCAN", "starting_structure": "a calculated one from the Alexandria database"}, "values": {"mean_charges_e": {"Sr": 1.35, "Zn": -0.47, "In": -0.78}, "charges_of_unlike_sites_e": {"In1": -0.67, "In2": -0.89}, "mean_basin_volumes_Å3": {"Sr": 21.3, "Zn": 25.1, "In": 35.8}}, "ground_state": {"method": "r²SCAN", "program": "our DFT code", "energy_above_hull_meV_per_atom": 27, "magnetic_order": "none"}, "notes_on_the_results": {"notes": ["The remaining notes are on the crystal's structure and ground state.", "Started from a learned potential's guess instead, DFT relaxes the crystal into another form, with space group C2/m and 28.00 Å³ per atom, which is 15 meV per atom lower.", "Another structure of this formula, one from Alexandria in space group C2/m too but with its atoms arranged differently, lies 15 meV per atom below the crystal."]}, "run_times": {"this_property": ["Our DFT code, r²SCAN single point with Bader charges (9 atoms, 400 k-points): 16 s on 16 vCPUs (AMD EPYC)."]}}